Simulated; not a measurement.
{"formula": "LuVO4", "space_group": "I4_1/a", "property": "Raman spectrum", "method": {"name": "harmonic modes at Γ, from force constants, Born charges and Raman tensors by perturbation theory in r²SCAN, with Placzek's formula for a powder's areas at 532 nm and 300 K, off resonance", "program": "The DFT code, with our own scripts for the modes, their symmetries and their areas", "known_error": "In our tests on 40 insulators, half of 110 measured Raman lines were met within 1.4%, and nine in ten within 7%; the line of largest area was the one that is measured strongest in 8 of 10 crystals (whose spectra we took from memory), and no efficiency was set against a measured one."}, "notes": ["Strongest means of largest area. Widths aren't calculated, and a narrow line may stand taller.", "Only a few kinds of bond are examined in naming a mode's motion, so it may also stretch others.", "The remaining notes are on the crystal's structure and ground state.", "A real form can lie above another if it is made at high pressure or temperature. DFT can also misrank two forms, as r²SCAN puts rutile above anatase, and hcp Co above bcc.", "In our tests on thirteen oxides of pentavalent V, the gap in r²SCAN was from 13% narrower than the measured one to 30% wider, and more often wider."], "caution": "Some of these results are doubtful; see the notes after them.", "structure": {"origin_choice": 2, "cell": {"a": 4.97, "c": 10.991}, "sites": [["Lu", "4a", 0, 0.25, 0.125], ["V", "4b", 0, 0.25, 0.625], ["O", "16f", 0.1502, 0.006, 0.2938]], "relaxed_in": "r²SCAN", "starting_structure": "a calculated one from the Materials Project"}, "values": {"lines_allowed_by_symmetry": 13, "strongest_line_cm-1": 843, "strongest_line_percent_of_area": 44, "strongest_line_efficiency_1e-9_per_cm_per_sr": 950, "total_efficiency_1e-9_per_cm_per_sr": 2100, "lines": [{"frequency_cm-1": 114, "symmetry": "Eg", "area_percent_of_strongest": 1, "kinetic_energy_and_motion": "Lu 96%"}, {"frequency_cm-1": 134, "symmetry": "Bg", "area_percent_of_strongest": 3, "kinetic_energy_and_motion": "Lu 92%"}, {"frequency_cm-1": 190, "symmetry": "Bg", "area_percent_of_strongest": 11, "kinetic_energy_and_motion": "V 55%, O 38%; shifts VO₄ groups"}, {"frequency_cm-1": 214, "symmetry": "Eg", "area_percent_of_strongest": 6, "kinetic_energy_and_motion": "O 58%, V 40%; shifts VO₄ groups"}, {"frequency_cm-1": 258, "symmetry": "Ag", "area_percent_of_strongest": 10, "kinetic_energy_and_motion": "O 100%; turns VO₄ groups"}, {"frequency_cm-1": 336, "symmetry": "Eg", "area_percent_of_strongest": 5, "kinetic_energy_and_motion": "O 78%, V 21%; turns VO₄ groups"}, {"frequency_cm-1": 350, "symmetry": "Ag", "area_percent_of_strongest": 37, "kinetic_energy_and_motion": "O 100%; bends VO₄ groups"}, {"frequency_cm-1": 376, "symmetry": "Bg", "area_percent_of_strongest": 32, "kinetic_energy_and_motion": "O 95%; bends VO₄ groups"}, {"frequency_cm-1": 437, "symmetry": "Bg", "area_percent_of_strongest": 3, "kinetic_energy_and_motion": "O 97%; bends VO₄ groups"}, {"frequency_cm-1": 449, "symmetry": "Eg", "area_percent_of_strongest": 7, "kinetic_energy_and_motion": "O 93%; bends VO₄ groups"}, {"frequency_cm-1": 764, "symmetry": "Eg", "area_percent_of_strongest": 3, "kinetic_energy_and_motion": "O 69%, V 30%; stretches V–O antisymmetrically"}, {"frequency_cm-1": 819, "symmetry": "Bg", "area_percent_of_strongest": 8, "kinetic_energy_and_motion": "O 68%, V 31%; stretches V–O antisymmetrically"}, {"frequency_cm-1": 843, "symmetry": "Ag", "area_percent_of_strongest": 100, "kinetic_energy_and_motion": "O 100%; stretches V–O symmetrically"}], "optical_modes_by_where_symmetry_allows_them": {"Raman": "3Ag + 5Bg + 5Eg", "infrared": "4Au + 4Eu", "neither Raman nor infrared": "3Bu"}, "mean_electronic_permittivity": 4.84}, "ground_state": {"method": "r²SCAN", "program": "dft", "energy_above_hull_meV_per_atom": 21, "magnetic_order": "none"}, "notes_on_the_results": {"notes": ["In the vibration at 843 cm⁻¹, with the largest move of an atom taken as 0.1 Å, the first-order changes of length include +0.10 Å for V–O (1.72 Å long) and −0.07 to −0.05 Å for Lu–O (2.30 to 2.34 Å long, and changing most at 2.34).", "With a least direct gap of only 2.94 eV in r²SCAN, the Raman strengths are rough, and in our test a gap of 1.2 eV gave ZnO the wrong strongest line. They grow fast as a gap narrows, so any error in the gap shows in them, and a laser of 2.33 eV that is near the real gap, or above it, gives other strengths, by resonance.", "A separate calculation of its harmonic spectrum, by frozen waves, found no imaginary mode at its own wavevectors.", "The remaining notes are on the crystal's structure and ground state.", "The crystal's relaxation began in space group C2/c with 12 atoms in the primitive cell, and ended within 0.03 Å of the higher symmetry of space group I4_1/a.", "The crystal lies 21 meV per atom above another structure of this formula, a measured one (COD 9013518) in space group I4_1/amd."]}, "run_times": {"this_property": ["r²SCAN DFPT Γ-point phonons, permittivity and Born charges with their ground state (12 atoms, 128 k-points, further k-points of its own for the field's response): 24 s on 16 vCPUs (AMD EPYC).", "r²SCAN DFPT Raman tensors and χ⁽²⁾ with their ground state (12 atoms, 5×5×5 k-mesh, further k-points of its own for the field's response): 22 s on 16 vCPUs (AMD EPYC).", "Together these used 12 vCPU-minutes."]}}